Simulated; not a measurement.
{"formula": "Ca2CuP2", "space_group": "C2/m", "property": "electric field gradients and quadrupole couplings", "method": {"name": "r²SCAN", "program": "dft", "known_error": "In our tests on 74 crystals, 83 quadrupole couplings of various elements lay typically 10% from the measured ones, and within 25% four times in five, though small ones can be far off."}, "notes": ["The gradients are for atoms at rest. Vzz is the tensor's principal value of largest size. A coupling is the size of eQVzz/h, for the isotope's tabulated quadrupole moment Q (Stone, IAEA, INDC(NDS)-0833, 2021). A site's number counts its element's sites in the structure's order."], "structure": {"cell": {"a": 10.676, "b": 3.998, "c": 10.08, "beta": 110.46}, "sites": [["Ca", "4i", 0.0903, 0, 0.4086], ["Ca", "4i", 0.3014, 0, 0.8518], ["Cu", "4i", 0.4245, 0, 0.1761], ["P", "4i", 0.0436, 0, 0.913], ["P", "4i", 0.3417, 0, 0.3561]], "relaxed_in": "r²SCAN", "starting_structure": "a calculated one from the Alexandria database"}, "values": {"sites": {"Ca1": {"Vzz_1e21_V_per_m2": -1.61, "asymmetry": 0.16, "isotope": "43Ca", "quadrupole_coupling_size_MHz": 1.59, "highest_NQR_line_MHz": 0.34}, "Ca2": {"Vzz_1e21_V_per_m2": 1.4, "asymmetry": 0.07, "isotope": "43Ca", "quadrupole_coupling_size_MHz": 1.38, "highest_NQR_line_MHz": 0.296}, "Cu": {"Vzz_1e21_V_per_m2": 9.04, "asymmetry": 0.2, "Vzz_axis": "at 88° to its shortest bond (to P)", "isotope": "63Cu", "quadrupole_coupling_size_MHz": 48.1, "highest_NQR_line_MHz": 24.2}, "P1": {"Vzz_1e21_V_per_m2": 8.41, "asymmetry": 0.16}, "P2": {"Vzz_1e21_V_per_m2": 3.04, "asymmetry": 0.51}}}, "ground_state": {"method": "r²SCAN", "program": "dft", "energy_above_hull_meV_per_atom": 75, "magnetic_order": "none"}, "notes_on_the_results": {"notes": ["By Löwdin's projections, Cu's d orbitals hold 9.72 electrons, and dxy + dx²−y² − (dxz + dyz)/2 − dz² is −0.05, with z along the axis of Vzz. These counts move charge from anions to cations, so they compare only between sites with like neighbours, and to about 0.03 electron. A positive imbalance makes Vzz more positive, but uneven p orbitals, which aren't counted, often outweigh it.", "At Ca1, Ca2, P1 and P2, a coarser mesh of k-points may change the gradient by up to a quarter, or by 0.04 × 10²¹ V/m² where it is small."]}, "run_times": {"this_property": ["r²SCAN single point with electric field gradients, 2 runs (10 atoms): 14 s (960 k-points) and 27 s (2,100 k-points) on 16 vCPUs (AMD EPYC).", "r²SCAN single point (10 atoms, 540 k-points): 15 s on 16 vCPUs (AMD EPYC).", "Together these used 15 vCPU-minutes."]}}